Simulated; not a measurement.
{"material": "amorphous Si₈₁Mg₁₁Al₈ oxide", "family": "silicate glasses and oxynitrides", "design": {"base": "Si", "second": "Mg", "second_percent": 11, "third": "Al", "third_percent": 8, "fourth": null, "fourth_percent": 0, "nitrogen": 0}, "nominal_atomic_percent": {"Al": 2.81, "Mg": 3.86, "O": 64.91, "Si": 28.42}, "method": "One cell of this glass, which learned potentials quenched from the melt and DFT then relaxed. One cell's values scatter about the glass's. Springs kept the hot anions from pairing. So fast a quench leaves more disorder than a real glass has, and the composition may really crystallise or unmix. VASP then calculated the cells in r²SCAN+rVV10 at one k-point, without spin. A cell counts as relaxed if no force is over 0.15 eV/Å. A learned potential proposes how the ions follow a strain or a field, and directions in which it slides are pinned. That can leave one cell's modulus a fifth too high. The moduli are Voigt's averages, an upper bound. Neighbours are counted within 1.32 times the cation's usual distance to its three nearest anions, and their means are over the cations. The mean bond length averages each kind of bond's median. The formation energy is from the elements' crystals and molecules, whose runs had their own cutoff and k-meshes, with no correction. The electrons' responses are plain r²SCAN's. The spectrum is of independent electrons on a finer mesh, with the empty bands raised by HSE06's shift. Tauc's line is fitted where α is 30,000 to 200,000 per cm, and no gap is given where it ends well below the cells' lowest transitions. The index is at 633 nm, from ε∞ in a finite field, with that spectrum's dispersion.", "check_against_measurements": {"summary": "Against measurements on dense films and bulk glasses of oxides and oxynitrides, this method's mean error, and its root-mean-square error in a change, were: density 1% low and 5% (45 cases); Young's modulus 18% low and 21% (29 cases); index 1% high and 3% (34 cases); dielectric constant κ 3% low and 37% (76 cases); Tauc gap 13% low and 23% (31 cases, and 1 with no value). Over amorphous materials of all sorts, they were 1% high and 2% for 50 bond lengths, and 1% high and 13% for 53 coordination numbers. No formation energy or thermal conductivity was compared.", "properties": {"density": {"bar": "met", "least_change_taken_as_resolved": "12%"}, "Young's modulus": {"bar": "missed, with an error in a change of 21% (23% among films), against a bar of 11% and 64% for predicting no change", "least_change_taken_as_resolved": "26%"}, "refractive index": {"bar": "missed, with an error in a change of 4.1% among films, against a bar of 3.5% and 19% for predicting no change", "least_change_taken_as_resolved": "7%"}, "dielectric constant κ": {"bar": "missed, with an error in a change of 37% (45% among films), against a bar of 15% and 90% for predicting no change", "least_change_taken_as_resolved": "57%"}, "Tauc gap": {"bar": "missed, with an error in a change of 23%, against a bar of 9% and 39% for predicting no change", "least_change_taken_as_resolved": "26%"}, "mean bond length": {"bar": "missed, with an error in a change of 2.7% among films, against a bar of 2% and 22% for predicting no change", "least_change_taken_as_resolved": "4%"}, "mean coordination number": {"bar": "missed, with an error in a change of 13% (15% among films), against a bar of 10% and 69% for predicting no change", "least_change_taken_as_resolved": "17%"}}}, "atoms_in_the_cell": {"Al": 2, "Mg": 4, "O": 65, "Si": 29}, "density_g_per_cm3": 2.328, "youngs_modulus_gpa": 77.341, "mean_coordination": 4.029, "mean_bond_length_angstrom": 1.672, "formation_energy_ev_per_atom": -2.963, "static_dielectric_constant": 4.409, "refractive_index": 1.491, "tauc_gap_ev": 7.002, "bulk_modulus_gpa": 51.169, "shear_modulus_gpa": 30.984, "electronic_dielectric_constant": 2.197, "hse06_gap_between_levels_at_gamma_ev": 5.827, "failures": [], "structure_from_the_learned_potential": {"cubic_cell_side_angstrom": 11.291, "positions_angstrom": {"Al": [[11.093, 3.382, 5.932], [1.467, 10.683, 3.041]], "Mg": [[9.894, 7.369, 3.962], [7.246, 8.441, 3.439], [9.384, 1.747, 1.527], [7.827, 3.866, 6.732]], "O": [[1.142, 1.292, 10.028], [3.104, 6.033, 10.712], [3.111, 11.072, 2.605], [10.169, 10.906, 3.882], [4.022, 9.697, 6.651], [6.166, 0.457, 11.079], [3.604, 2.908, 6.562], [1.409, 10.122, 10.806], [1.506, 3.87, 10.615], [9.499, 10.154, 7.503], [1.646, 5.565, 1.468], [2.9, 4.468, 8.571], [5.228, 1.474, 2.107], [6.126, 4.727, 1.811], [3.539, 0.417, 10.717], [4.096, 6.43, 1.833], [4.993, 1.03, 8.592], [8.82, 4.26, 2.281], [8.112, 6.756, 4.328], [9.145, 8.821, 2.839], [10.724, 8.037, 8.355], [1.266, 9.417, 4.194], [7.054, 11.152, 7.525], [1.23, 4.059, 6.542], [10.433, 2.984, 9.881], [8.806, 0.758, 5.814], [5.148, 0.904, 5.97], [2.536, 10.891, 8.534], [0.85, 3.721, 3.069], [3.62, 1.94, 4.089], [0.242, 9.745, 1.813], [0.031, 2.414, 0.925], [1.504, 7.224, 5.749], [2.569, 0.515, 6.046], [2.675, 2.26, 1.707], [7.866, 5.065, 11.241], [0.906, 6.114, 9.35], [3.958, 7.696, 5.029], [6.514, 7.414, 2.027], [9.631, 6.157, 9.764], [11.242, 6.315, 3.294], [5.096, 2.559, 10.923], [7.128, 6.307, 8.927], [8.381, 7.772, 7.152], [9.822, 3.426, 7.189], [5.688, 7.819, 7.148], [6.971, 5.655, 6.431], [8.251, 3.953, 8.955], [6.809, 2.462, 7.264], [5.645, 5.835, 4.007], [10.133, 4.293, 4.769], [11.146, 7.993, 10.979], [6.159, 9.113, 4.88], [9.222, 2.095, 3.563], [9.284, 11.181, 1.398], [10.519, 8.419, 5.729], [2.46, 5.649, 3.932], [7.467, 2.576, 1.016], [7.603, 4.091, 4.619], [11.153, 1.736, 5.379], [9.104, 1.262, 8.476], [3.457, 5.513, 6.324], [0.748, 1.002, 2.925], [1.309, 9.628, 6.783], [2.191, 8.079, 0.951]], "Si": [[5.587, 6.206, 2.374], [9.758, 8.604, 7.203], [9.431, 2.829, 8.634], [3.723, 1.585, 5.652], [4.906, 1.08, 10.169], [1.14, 2.382, 2.225], [5.009, 8.648, 5.856], [0.518, 2.63, 10.641], [0.888, 8.69, 5.553], [2.876, 6.526, 5.22], [9.013, 3.732, 3.821], [7.046, 5.673, 4.764], [9.905, 10.16, 2.421], [6.027, 1.783, 0.751], [8.219, 5.403, 9.721], [9.938, 0.998, 4.679], [2.757, 4.215, 6.975], [2.792, 6.55, 0.93], [3.678, 1.29, 2.601], [8.614, 0.197, 7.325], [1.152, 5.357, 3.004], [10.946, 7.083, 9.633], [2.145, 0.016, 10.012], [6.018, 1.114, 7.314], [7.0, 6.984, 7.451], [7.532, 4.246, 1.263], [2.12, 5.131, 9.798], [2.662, 10.489, 6.986], [0.91, 8.94, 0.476]]}}, "structure_relaxed_by_dft": {"cubic_cell_side_angstrom": 11.268, "positions_angstrom": {"Al": [[11.076, 3.387, 5.944], [1.48, 10.642, 3.035]], "Mg": [[9.856, 7.35, 3.952], [7.225, 8.433, 3.423], [9.373, 1.748, 1.506], [7.83, 3.861, 6.725]], "O": [[1.134, 1.306, 10.016], [3.107, 6.026, 10.696], [3.121, 11.041, 2.592], [10.155, 10.886, 3.874], [3.998, 9.675, 6.644], [6.174, 0.463, 11.039], [3.589, 2.883, 6.552], [1.405, 10.108, 10.783], [1.479, 3.882, 10.588], [9.492, 10.138, 7.452], [1.639, 5.549, 1.465], [2.918, 4.455, 8.562], [5.234, 1.474, 2.095], [6.092, 4.687, 1.825], [3.536, 0.418, 10.687], [4.081, 6.43, 1.851], [4.98, 1.03, 8.559], [8.801, 4.286, 2.289], [8.082, 6.739, 4.325], [9.122, 8.8, 2.832], [10.693, 8.015, 8.327], [1.267, 9.369, 4.176], [7.033, 11.112, 7.491], [1.238, 4.071, 6.54], [10.367, 2.96, 9.913], [8.782, 0.777, 5.789], [5.134, 0.885, 5.936], [2.504, 10.897, 8.501], [0.855, 3.706, 3.085], [3.612, 1.952, 4.065], [0.238, 9.726, 1.81], [0.038, 2.41, 0.949], [1.51, 7.19, 5.762], [2.552, 0.503, 5.998], [2.677, 2.256, 1.688], [7.835, 5.067, 11.226], [0.924, 6.118, 9.306], [3.947, 7.691, 5.003], [6.525, 7.361, 2.026], [9.625, 6.113, 9.737], [11.214, 6.301, 3.296], [5.091, 2.564, 10.889], [7.107, 6.315, 8.924], [8.349, 7.764, 7.125], [9.818, 3.42, 7.206], [5.66, 7.8, 7.124], [6.962, 5.638, 6.43], [8.211, 3.945, 8.94], [6.807, 2.447, 7.229], [5.613, 5.808, 4.016], [10.109, 4.295, 4.787], [11.121, 7.974, 10.946], [6.138, 9.116, 4.861], [9.227, 2.104, 3.541], [9.262, 11.16, 1.388], [10.493, 8.373, 5.703], [2.46, 5.632, 3.926], [7.468, 2.58, 1.009], [7.586, 4.073, 4.616], [11.14, 1.745, 5.379], [9.075, 1.247, 8.464], [3.484, 5.494, 6.308], [0.771, 0.989, 2.937], [1.288, 9.602, 6.763], [2.18, 8.067, 0.963]], "Si": [[5.568, 6.176, 2.38], [9.732, 8.582, 7.173], [9.395, 2.816, 8.64], [3.713, 1.575, 5.622], [4.904, 1.079, 10.136], [1.151, 2.372, 2.237], [4.991, 8.643, 5.839], [0.503, 2.636, 10.639], [0.884, 8.648, 5.538], [2.884, 6.507, 5.212], [9.001, 3.736, 3.819], [7.02, 5.654, 4.764], [9.882, 10.14, 2.415], [6.029, 1.788, 0.737], [8.193, 5.397, 9.707], [9.929, 1.007, 4.665], [2.77, 4.206, 6.968], [2.786, 6.542, 0.936], [3.683, 1.287, 2.585], [8.591, 0.197, 7.295], [1.147, 5.343, 3.003], [10.924, 7.06, 9.601], [2.135, 0.03, 9.99], [6.004, 1.106, 7.282], [6.976, 6.973, 7.44], [7.513, 4.251, 1.273], [2.126, 5.129, 9.775], [2.636, 10.471, 6.963], [0.902, 8.923, 0.471]]}}, "run_times": ["melt and quench on the learned potential PET-MAD-S 1.6 (with VASP's single points, to correct its pressure), 6 runs (97 to 102 atoms): 3,183 to 8,749 s each on 4 vCPUs (AMD EPYC, Intel Xeon).", "r²SCAN+rVV10 relaxation in VASP, 6 runs (97 to 102 atoms): 247 to 607 s each on 16 vCPUs (AMD EPYC).", "r²SCAN response to a field in VASP, 4 runs (100 to 102 atoms): 1,159 to 1,543 s each on 16 vCPUs (AMD EPYC, Intel Xeon).", "r²SCAN+rVV10 force constants in VASP, 4 runs (100 to 102 atoms): 600 to 972 s each on 16 vCPUs (AMD EPYC).", "r²SCAN+rVV10 elastic constants in VASP, 5 runs (100 to 102 atoms): 826 to 1,832 s each on 16 vCPUs (AMD EPYC).", "HSE06 levels in VASP, 4 runs (100 to 102 atoms): 111 to 178 s each on 16 vCPUs (AMD EPYC, Intel Xeon).", "r²SCAN optical spectrum in VASP, 4 runs (100 to 102 atoms): 445 to 899 s each on 16 vCPUs (AMD EPYC).", "r²SCAN response to a field in VASP (again, by damped steps, as the Born charges had missed their sum rule), 2 runs (100 to 102 atoms): 2,313 to 2,360 s each on 16 vCPUs (AMD EPYC).", "r²SCAN+rVV10 elastic constants in VASP, with no result: 746 s on 16 vCPUs (Intel Xeon)."]}